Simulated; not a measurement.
{"formula": "Ba3WO6", "space_group": "P-1", "property": "electronic permittivity and Born charges", "method": {"name": "HSE06 perturbation theory, with the ions held, on the structure from r²SCAN", "program": "dft", "known_error": "In our tests of HSE06 on 19 crystals without moments, the electronic permittivity was typically 2% from the measured one, and at worst 35% too low."}, "notes": ["The indices and the reflectance, at normal incidence, hold well below the gap and above the vibrations, and the polarisability is by Clausius and Mossotti's relation. A single permittivity is a mean over directions, and the single index and the reflectance follow from the mean electronic permittivity. The principal indices are listed lowest first, and the birefringence is their spread.", "Tensors have x along a and y in the plane of a and b, and a Born tensor is that of the atom at its site's listed position, with a row for each direction of the field. An element's sites are numbered in the structure's order.", "The structure's stability wasn't tested in HSE06.", "The values leave out spin–orbit coupling.", "The remaining notes are on the crystal's structure and ground state.", "In a wide-gap oxide of Ti, V, Nb, Ta, Mo or W, the gap in r²SCAN is typically 0 to 15% below the measured edge of absorption, by our tests."], "caution": "Some of these results are doubtful; see the notes after them.", "structure": {"cell": {"a": 6.063, "b": 6.541, "c": 8.785, "alpha": 86.46, "beta": 90.06, "gamma": 89.73}, "sites": [["Ba", "2i", 0.2462, 0.2945, 0.2423], ["Ba", "2i", 0.2461, 0.7775, 0.4989], ["Ba", "2i", 0.2488, 0.8219, 0.0348], ["W", "2i", 0.2542, 0.2224, 0.7358], ["O", "2i", 0.0043, 0.0321, 0.729], ["O", "2i", 0.0692, 0.4481, 0.686], ["O", "2i", 0.1975, 0.2331, 0.9531], ["O", "2i", 0.3076, 0.1777, 0.5255], ["O", "2i", 0.4428, 0.9771, 0.7911], ["O", "2i", 0.4831, 0.6198, 0.257]], "relaxed_in": "r²SCAN", "starting_structure": "a calculated one from the Alexandria database"}, "values": {"electronic_permittivity": 3.85, "refractive_index": 1.96, "principal_refractive_indices": [1.923, 1.978, 1.983], "birefringence": 0.06, "reflectance_below_the_gap": 0.105, "electronic_polarisability_Å3_per_formula_unit": 20.2, "electronic_permittivity_tensor": [[3.93, -0.01, 0], [-0.01, 3.72, -0.07], [0, -0.07, 3.89]], "born_charges_e": [{"site": "Ba1", "mean": 3.2, "tensor": [[2.88, 0.14, -0.16], [-0.12, 3.55, 0.31], [0.14, 0.09, 3.16]]}, {"site": "Ba2", "mean": 2.71, "tensor": [[2.82, 0.01, 0.04], [0.14, 2.7, 0], [-0.02, 0.23, 2.6]]}, {"site": "Ba3", "mean": 2.65, "tensor": [[2.97, 0.02, -0.01], [0.06, 2.07, -0.4], [-0.09, -0.5, 2.9]]}, {"site": "W", "mean": 7.23, "tensor": [[7.69, -0.06, -0.08], [-0.18, 6.6, -0.28], [0.06, -0.24, 7.4]]}, {"site": "O1", "mean": -2.64, "tensor": [[-3.4, -1.27, 0.01], [-1.11, -2.56, 0.01], [-0.08, -0.06, -1.98]]}, {"site": "O2", "mean": -2.6, "tensor": [[-2.72, 1.37, -0.25], [1.4, -3.48, 0.54], [-0.32, 0.59, -1.59]]}, {"site": "O3", "mean": -2.63, "tensor": [[-1.94, 0.03, 0.4], [0.01, -1.59, -0.2], [0.36, -0.23, -4.36]]}, {"site": "O4", "mean": -2.65, "tensor": [[-1.91, 0, 0.43], [0.01, -1.74, -0.39], [0.34, -0.45, -4.29]]}, {"site": "O5", "mean": -2.65, "tensor": [[-2.81, 1.12, -0.22], [1.06, -2.92, 0.37], [-0.26, 0.5, -2.22]]}, {"site": "O6", "mean": -2.62, "tensor": [[-3.59, -1.34, -0.15], [-1.26, -2.63, 0.03], [-0.13, 0.08, -1.63]]}]}, "ground_state": {"method": "r²SCAN", "program": "dft", "energy_above_hull_meV_per_atom": 37, "magnetic_order": "none"}, "notes_on_the_results": {"notes": ["Those differ slightly, which adds to the error of any difference between the runs, and can by itself fail a check.", "The field's k-mesh was a little too coarse. So HSE06's response is corrected by two thirds of the change that r²SCAN shows from that mesh to a converged one, since HSE06's electronic permittivity changed by about that share in our tests. Uncorrected, the mean electronic permittivity is 3.79.", "The remaining notes are on the crystal's structure and ground state.", "The crystal lies 37 meV per atom above another structure of this formula, one built by analogy with a form of Sr₃WO₆, in space group P1."]}, "run_times": {"this_property": ["HSE06 single point (20 atoms, 8 k-points): 11 s on 16 vCPUs (AMD EPYC).", "HSE06 DFPT permittivity and Born charges with their ground state (20 atoms, 8 k-points): 9.2 min on 16 vCPUs (Intel Xeon).", "r²SCAN DFPT permittivity and Born charges with their ground state (20 atoms, 8 k-points): 77 s on 16 vCPUs (Intel Xeon).", "r²SCAN DFPT permittivity and Born charges with their ground state (20 atoms, 32 k-points, further k-points of its own for the field's response): 28 s on 16 vCPUs (AMD EPYC).", "Together these used 3.0 vCPU-hours."]}}